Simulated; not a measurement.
{"formula": "Cs2MnVSe4", "space_group": "Fddd", "property": "band gap", "method": {"name": "HSE06, without phonons or spin–orbit coupling", "program": "dft", "known_error": "In our tests on 44 magnetic insulators of 3d metals, HSE06 missed the measured gap, mostly an edge of absorption, by 0.7 eV on average, and was usually too wide."}, "notes": ["Whether the gap is direct is judged in the zone of the magnetic cell, which is twice as large as the crystal's primitive cell and folds its bands.", "HSE06 can open a false gap in a magnetic chalcogenide, pnictide or intermetallic compound of V, Cr, Fe, Co or Ni that is really a metal, or make a real gap far too wide: in one of our tests three times the measured one.", "The remaining notes are on the crystal's structure and ground state.", "r²SCAN+rVV10 can choose the wrong magnetic order, or give one to a crystal that really has none."], "caution": "The crystal's structure or ground state is in some doubt; see the notes after the results.", "values": {"band_gap_eV": 1.88, "gap_type": "indirect", "least_direct_gap_eV": 2.18}, "structure": {"origin_choice": 2, "cell": {"a": 5.884, "b": 14.326, "c": 25.103}, "sites": [["Cs", "16g", -0.375, 0.125, 0.3035], ["Mn", "8a", 0.125, 0.125, 0.125], ["V", "8b", 0.125, 0.125, 0.625], ["Se", "32h", 0.1034, 0.2799, 0.9286]], "relaxed_in": "r²SCAN+rVV10", "starting_structure": "a guess, made by putting other elements into another crystal's structure, and relaxing or resizing it with learned potentials"}, "ground_state": {"method": "r²SCAN+rVV10", "program": "dft", "energy_above_hull_meV_per_atom": 21, "band_gap_eV": 0.48, "magnetic_order": "antiferromagnetic"}, "notes_on_the_results": {"notes": ["The remaining notes are on the crystal's structure and ground state.", "The crystal's relaxation moved far from the starting structure."]}, "run_times": {"this_property": ["HSE06 single point with band energies (32 atoms, 6 k-points, bands at 7 k-points, spin-polarised): 2.3 min on 32 vCPUs (Intel Xeon)."]}}